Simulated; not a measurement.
{"material": "amorphous SiO₂/largely crystalline HfO₂ with an oxide layer of 50% Gd and 50% Ta", "family": "dipole layers between amorphous silica and largely crystalline hafnia", "design": {"dopant": "Gd", "codopant": "Ta", "share": 50}, "added_cations_1e14_per_cm2": {"Gd": 3.63, "Ta": 3.63}, "method": "Learned potentials made this structure. NEP89 quenched the two films, and PET-MAD relaxed them, and then, with every mass set to 25 u, melted the middle of the stack at 5000 K, held it at 3200 K for 4.5 ps, cooled it to 1400 K in 9 ps and then to 100 K, and relaxed it. r²SCAN in VASP at 420 eV (PAW, Γ point, dipole correction) then relaxed it for up to 12 steps, towards 0.12 eV/Å. Atoms tagged 0 stayed where the potentials put them, and those tagged 2 moved as one body. A threshold shift is the vacuum step of a blank, which is the same stack with a layer of HfO₂, less this stack's. The learned potential is poor for open 4f shells, so it melted Y in place of Gd, and only the DFT relaxation tells the two apart. There Gd is trivalent, with its 4f electrons held in the core, so their levels are left out of the gap. Our DFT code has no PAW file of Eu, Gd or Yb with 4f in the core, so VASP calculated these cells. The undoped ones are our DFT code's.", "check_against_measurements": "This method missed its check: for six elements, differences between mean shifts were 0.32 V off, where 0.25 was allowed and predicting no change gives 0.44. That supports a large change's direction, and not its size. The other quantities are unchecked. Measured with Gd alone, in other stacks: about −0.35 V from a cap of unknown dose, though +0.11 V without the gate's silicon overlayer (Caraveo-Frescas et al., Applied Physics Letters, 2012).", "limits": "There is no silicon channel, gate metal or fixed charge, and the layer was put at the interface by hand. The potentials have no explicit long-range electrostatics. PET-MAD's energies favour large dipoles more than r²SCAN's do, so it probably exaggerates differences between layers. The slab's free faces can set its gap. The melt's height is fixed by an assumed volume for each oxide, which the added thickness mostly repeats.", "note": "This is one small glass. Its step scatters from glass to glass by 0.6 to 1.2 V, depending on the layer, so only the mean of many is a prediction. A state's shares are of its weight inside VASP's PAW spheres, and another division would give other shares.", "zero_of_the_shifts": "The blank only adds HfO₂ to HfO₂, which should shift nothing, yet its vacuum step lies 0.26 ± 0.05 V from that of the stack with no layer, for an unknown cause. So the zero of these shifts is unsure by about that much, and those from the blank were mostly more negative than the measured ones. This layer's mean shift is negative from the blank and positive from the stack with no layer, so the calculation doesn't show which way it moves a threshold.", "threshold_shift_of_all_cells_V": {"mean": -0.164, "standard_error": 0.07, "cells": 128, "mean_from_the_stack_with_no_layer": 0.1}, "r2SCAN": {"vacuum_step_hafnia_less_silica_eV": -1.742, "slab_gap_eV": 3.959, "highest_filled_state_shares": {"O": 0.94, "Si": 0.0, "Hf": 0.06, "Ta": 0.0, "Gd": 0.0}, "lowest_empty_state_shares": {"O": 0.15, "Si": 0.01, "Hf": 0.12, "Ta": 0.7, "Gd": 0.02}, "threshold_shift_V": 0.452, "largest_force_left_eV_per_angstrom": 0.108, "dopants": {"Gd": {"effective_coordination_number": 4.86, "oxygen_bond_angstrom": 2.282, "share_of_its_oxygens_on_Si": 0.48, "share_of_its_oxygens_on_Hf": 0.62}, "Ta": {"effective_coordination_number": 5.28, "oxygen_bond_angstrom": 1.956, "share_of_its_oxygens_on_Si": 0.3, "share_of_its_oxygens_on_Hf": 0.6}}, "Si_O_Si_bridges": 40, "oxygens_on_one_Si": 16, "O_O_bonds": 0}, "structure_from_the_learned_potentials": {"cell_angstrom": [10.5, 10.5, 30.0], "elements": "O Si O Si O O O Si Si Si Si O O O O O O O Si O O O O O O O O Si Si O O O Si Si Si Si O O O O O Si O Si Si O O Si O O O Si Si Si O O Si O O O O O O O O O O Si Si O O Si O O O Hf Hf O O O O Hf Hf O O Hf O O O Hf Hf O Hf O O O O O O Hf Hf Hf O Hf Hf O O O O O O O O O Hf Hf Hf O O O O Hf Hf O O O Hf O O Hf O Hf Hf O Hf O O O O Hf O O O O Ta O O Gd O O O O O O Ta O O O Ta O O Ta Gd Gd O Gd O O", "tags": "000111001000100001110011001000101100001100001110000111111100111110111110122111221122221221111121112222111211111111122221222222111121212122122222111111111111111111111111", "positions_angstrom": [[5.39, 8.342, 6.03], [2.246, 3.444, 6.114], [2.34, 6.485, 8.098], [2.546, 10.1, 12.728], [8.959, 5.288, 10.799], [3.738, 8.96, 12.719], [1.194, 2.421, 5.397], [0.856, 8.887, 6.613], [8.978, 4.12, 9.664], [4.861, 2.137, 6.729], [2.404, 6.354, 6.469], [0.125, 1.775, 7.722], [9.886, 9.542, 10.318], [1.341, 10.381, 6.175], [5.27, 7.155, 8.346], [6.27, 3.005, 6.741], [5.158, 4.375, 8.589], [3.619, 3.176, 10.626], [2.432, 2.223, 11.272], [5.509, 0.323, 12.48], [3.773, 2.955, 5.822], [7.704, 4.504, 8.625], [9.68, 1.592, 14.69], [3.314, 5.352, 14.494], [3.962, 6.274, 6.101], [1.108, 8.76, 8.21], [2.508, 7.655, 10.394], [6.443, 4.4, 7.594], [5.823, 9.786, 6.644], [7.312, 9.922, 6.055], [7.56, 0.277, 10.562], [1.628, 7.661, 5.874], [4.088, 4.004, 15.122], [7.368, 1.86, 10.877], [0.986, 2.712, 8.702], [5.941, 8.342, 9.202], [6.418, 5.698, 6.602], [5.719, 9.681, 8.273], [2.934, 0.701, 11.65], [1.282, 9.115, 12.317], [4.353, 1.982, 8.28], [0.433, 1.247, 6.218], [5.031, 0.62, 6.171], [8.786, 10.09, 6.608], [10.194, 9.154, 11.846], [5.34, 8.598, 10.708], [2.209, 7.674, 14.928], [1.553, 7.498, 9.112], [9.752, 8.802, 6.345], [9.444, 0.815, 5.756], [1.853, 4.984, 5.779], [2.211, 6.162, 15.527], [10.159, 6.338, 11.126], [5.306, 9.248, 12.19], [1.782, 2.76, 12.641], [2.892, 3.188, 15.891], [9.149, 0.102, 14.183], [6.037, 2.436, 10.202], [0.121, 3.906, 9.349], [8.699, 10.322, 8.223], [7.56, 8.331, 9.487], [7.28, 2.217, 12.471], [5.162, 4.443, 16.237], [0.15, 6.848, 9.658], [1.504, 1.9, 9.984], [2.088, 3.343, 7.713], [0.866, 5.772, 12.016], [8.42, 9.723, 9.659], [4.746, 3.029, 9.453], [8.619, 2.661, 10.266], [4.779, 3.018, 14.015], [5.295, 6.881, 6.744], [6.04, 5.907, 18.764], [7.767, 0.508, 24.599], [7.439, 9.258, 22.786], [4.902, 5.724, 20.467], [9.857, 9.316, 16.997], [0.689, 5.255, 18.635], [10.208, 0.513, 24.548], [4.91, 9.265, 22.59], [6.169, 8.403, 13.301], [9.99, 5.652, 20.413], [1.077, 4.008, 23.075], [2.516, 4.007, 24.601], [4.957, 7.513, 24.548], [8.913, 5.759, 24.175], [8.891, 7.558, 20.733], [7.767, 4.008, 24.603], [2.19, 2.258, 22.787], [10.386, 2.291, 20.496], [7.448, 7.444, 19.32], [8.493, 9.133, 18.779], [9.964, 5.462, 16.995], [6.158, 0.553, 20.704], [2.517, 0.507, 24.601], [7.84, 2.602, 18.13], [5.909, 8.915, 18.856], [8.861, 0.672, 17.03], [7.439, 2.26, 22.788], [3.662, 5.758, 24.176], [3.662, 9.257, 24.174], [6.327, 4.01, 23.076], [3.229, 10.303, 20.009], [2.898, 9.408, 16.007], [9.696, 9.567, 20.489], [2.189, 9.258, 22.786], [0.041, 3.209, 16.659], [0.43, 9.54, 18.926], [8.66, 5.866, 18.772], [0.806, 4.042, 20.978], [7.531, 0.095, 14.234], [6.171, 4.144, 21.021], [1.36, 1.961, 18.922], [7.387, 9.01, 16.475], [7.05, 2.496, 20.243], [1.076, 0.509, 23.075], [8.913, 2.259, 24.176], [10.208, 4.014, 24.545], [10.162, 2.266, 22.591], [0.965, 7.11, 20.58], [7.768, 7.508, 24.6], [1.077, 7.509, 23.073], [8.912, 9.258, 24.175], [2.517, 7.507, 24.599], [10.161, 9.268, 22.589], [10.16, 5.767, 22.589], [4.841, 9.287, 20.474], [0.684, 0.466, 21.028], [8.749, 0.918, 20.188], [2.259, 6.911, 19.0], [2.189, 5.757, 22.786], [6.501, 4.286, 17.641], [6.326, 7.509, 23.075], [9.744, 9.381, 14.998], [6.326, 0.508, 23.074], [1.106, 10.371, 16.678], [7.44, 5.758, 22.789], [10.208, 7.514, 24.546], [8.239, 4.489, 16.456], [3.662, 2.258, 24.177], [4.912, 2.264, 22.592], [4.957, 4.013, 24.548], [4.958, 0.51, 24.547], [4.91, 5.767, 22.591], [6.168, 9.179, 15.095], [4.674, 8.402, 15.846], [10.13, 7.387, 17.011], [2.335, 3.791, 18.001], [3.751, 7.499, 20.243], [5.612, 2.948, 18.83], [0.778, 5.419, 15.42], [6.176, 7.443, 20.96], [2.688, 5.954, 17.072], [2.546, 8.561, 17.863], [2.054, 0.153, 18.587], [9.617, 7.652, 12.009], [5.254, 0.339, 15.173], [3.295, 5.089, 19.498], [6.146, 1.636, 13.88], [2.352, 0.156, 14.244], [3.433, 0.447, 17.34], [8.803, 2.467, 16.395], [1.339, 2.215, 14.643], [7.02, 0.125, 18.161], [7.15, 2.398, 15.344], [2.496, 6.964, 12.398], [9.596, 10.416, 12.649], [8.81, 3.613, 20.425]]}, "structure_after_r2SCAN": {"cell_angstrom": [10.5, 10.5, 30.0], "elements": "O Si O Si O O O Si Si Si Si O O O O O O O Si O O O O O O O O Si Si O O O Si Si Si Si O O O O O Si O Si Si O O Si O O O Si Si Si O O Si O O O O O O O O O O Si Si O O Si O O O Hf Hf O O O O Hf Hf O O Hf O O O Hf Hf O Hf O O O O O O Hf Hf Hf O Hf Hf O O O O O O O O O Hf Hf Hf O O O O Hf Hf O O O Hf O O Hf O Hf Hf O Hf O O O O Hf O O O O Ta O O Gd O O O O O O Ta O O O Ta O O Ta Gd Gd O Gd O O", "tags": "000111001000100001110011001000101100001100001110000111111100111110111110122111221122221221111121112222111211111111122221222222111121212122122222111111111111111111111111", "positions_angstrom": [[5.39, 8.342, 6.03], [2.246, 3.444, 6.114], [2.34, 6.485, 8.098], [2.54, 9.959, 12.652], [8.93, 5.264, 10.789], [3.706, 8.803, 12.651], [1.194, 2.421, 5.397], [0.856, 8.887, 6.613], [8.975, 4.102, 9.655], [4.861, 2.137, 6.729], [2.404, 6.354, 6.469], [0.125, 1.775, 7.722], [9.9, 9.478, 10.265], [1.341, 10.381, 6.175], [5.27, 7.155, 8.346], [6.27, 3.005, 6.741], [5.158, 4.375, 8.589], [3.654, 3.12, 10.629], [2.468, 2.14, 11.241], [5.418, 0.124, 12.724], [3.773, 2.955, 5.822], [7.704, 4.504, 8.625], [9.76, 1.422, 14.632], [3.396, 5.196, 14.472], [3.962, 6.274, 6.101], [1.108, 8.76, 8.21], [2.538, 7.603, 10.371], [6.443, 4.4, 7.594], [5.823, 9.786, 6.644], [7.312, 9.922, 6.055], [7.567, 0.233, 10.566], [1.628, 7.661, 5.874], [4.206, 3.892, 15.152], [7.39, 1.82, 10.861], [0.986, 2.712, 8.702], [5.941, 8.342, 9.202], [6.418, 5.698, 6.602], [5.719, 9.681, 8.273], [2.929, 0.597, 11.602], [1.283, 8.989, 12.241], [4.353, 1.982, 8.28], [0.433, 1.247, 6.218], [5.031, 0.62, 6.171], [8.786, 10.09, 6.608], [10.209, 9.083, 11.789], [5.311, 8.607, 10.671], [2.186, 7.482, 14.802], [1.553, 7.498, 9.112], [9.752, 8.802, 6.345], [9.444, 0.815, 5.756], [1.853, 4.984, 5.779], [2.207, 5.973, 15.408], [10.116, 6.326, 11.105], [5.273, 9.096, 12.194], [1.834, 2.708, 12.596], [3.007, 3.075, 15.909], [9.197, -0.033, 14.092], [6.068, 2.409, 10.177], [0.121, 3.906, 9.349], [8.699, 10.322, 8.223], [7.557, 8.306, 9.476], [7.254, 2.102, 12.462], [5.365, 4.34, 16.158], [0.143, 6.85, 9.652], [1.528, 1.876, 9.955], [2.088, 3.343, 7.713], [0.828, 5.748, 11.98], [8.427, 9.691, 9.645], [4.772, 3.014, 9.45], [8.637, 2.639, 10.267], [4.798, 2.858, 14.021], [5.295, 6.881, 6.744], [5.868, 5.734, 18.517], [7.626, 0.283, 24.316], [7.298, 9.033, 22.503], [4.802, 5.545, 20.217], [9.611, 9.172, 16.889], [0.497, 5.159, 18.471], [10.066, 0.288, 24.266], [4.769, 9.039, 22.307], [6.174, 8.167, 13.181], [9.765, 5.432, 20.176], [0.935, 3.783, 22.792], [2.375, 3.782, 24.318], [4.816, 7.287, 24.265], [8.771, 5.533, 23.892], [8.753, 7.333, 20.324], [7.626, 3.783, 24.32], [2.048, 2.033, 22.504], [10.238, 2.109, 20.255], [7.251, 7.324, 18.951], [8.192, 9.12, 18.612], [9.949, 5.354, 16.726], [6.017, 0.308, 20.51], [2.376, 0.282, 24.318], [8.313, 2.708, 18.097], [5.66, 8.747, 18.543], [8.572, 0.502, 16.826], [7.298, 2.034, 22.505], [3.52, 5.532, 23.893], [3.521, 9.031, 23.892], [6.185, 3.784, 22.793], [3.093, 10.109, 19.866], [2.681, 9.188, 15.927], [9.455, 9.385, 20.263], [2.048, 9.033, 22.504], [0.181, 3.094, 16.49], [0.195, 9.284, 18.745], [8.361, 5.573, 18.443], [0.699, 3.82, 20.691], [7.578, -0.088, 14.083], [5.991, 3.882, 20.699], [1.144, 1.729, 18.72], [7.345, 8.485, 16.298], [7.064, 2.247, 20.096], [0.934, 0.283, 22.792], [8.772, 2.033, 23.894], [10.066, 3.788, 24.262], [10.02, 2.04, 22.308], [0.82, 6.903, 20.461], [7.626, 7.283, 24.317], [0.935, 7.283, 22.79], [8.771, 9.033, 23.892], [2.375, 7.281, 24.316], [10.019, 9.042, 22.306], [10.019, 5.542, 22.307], [4.713, 9.083, 20.23], [0.539, 0.256, 20.74], [8.608, 0.797, 20.104], [2.109, 6.707, 18.913], [2.048, 5.531, 22.503], [6.778, 4.194, 17.538], [6.185, 7.283, 22.792], [9.722, 9.204, 14.886], [6.184, 0.282, 22.791], [0.92, 10.177, 16.587], [7.298, 5.532, 22.506], [10.066, 7.288, 24.263], [8.32, 4.345, 16.136], [3.52, 2.032, 23.894], [4.77, 2.039, 22.309], [4.816, 3.787, 24.265], [4.816, 0.284, 24.264], [4.769, 5.542, 22.308], [6.225, 9.017, 14.951], [4.56, 8.49, 15.571], [9.942, 7.253, 16.873], [2.147, 3.578, 17.922], [3.63, 7.3, 20.07], [5.976, 2.436, 18.404], [0.766, 5.273, 15.196], [6.086, 7.274, 20.666], [2.559, 5.786, 16.978], [2.359, 8.352, 17.76], [1.849, -0.086, 18.492], [9.548, 7.621, 11.981], [5.666, 0.302, 15.54], [3.158, 4.891, 19.371], [6.2, 1.529, 13.934], [2.356, -0.002, 14.18], [3.249, 0.241, 17.231], [8.917, 2.329, 16.303], [1.434, 2.102, 14.604], [6.493, 0.119, 17.744], [7.251, 2.334, 15.28], [2.593, 6.75, 12.33], [9.69, 10.392, 12.567], [8.687, 3.536, 20.423]]}, "run_times": ["melt and quench of 2 cells with the learned potential PET-MAD, 64 runs (168 atoms): 2,312 to 5,656 s each on 4 vCPUs (AMD EPYC, Intel Xeon).", "r²SCAN relaxation in VASP, 128 runs (168 atoms): 1,260 to 5,704 s each on 16 vCPUs (AMD EPYC, Intel Xeon).", "HSE06 single point in VASP, 4 runs (168 atoms): 2,047 to 4,325 s each on 16 vCPUs (AMD EPYC)."]}